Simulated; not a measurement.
{"formula": "Mn4OF6", "space_group": "P6_3mc", "property": "Bader charges", "method": {"name": "r²SCAN+U (U = 1.7 eV on Mn), with Bader's analysis of the density", "program": "our DFT code", "known_error": "In our tests on over 100 crystals, our DFT code's and VASP's mean charges of an element differed by 0.01 e in the median, and by about 0.3 e at most, in perchlorates, where our DFT code's match a calculation with all the electrons."}, "notes": ["A Bader charge is not an oxidation state: in a salt it's usually smaller, and in an alloy it also counts how the atoms share the space.", "Our own script averages the atoms' charges, and gives any maximum of the density on a bond between two like atoms of a non-metal or metalloid to those atoms.", "The remaining notes are on the crystal's structure and ground state.", "In our tests on five chlorides and bromides, the gap in r²SCAN with a U was up to 1.5 eV too narrow. We have tested no fluoride, whose gap may be several eV too narrow.", "r²SCAN+U can choose the wrong magnetic order, or give one to a crystal that really has none."], "caution": "The crystal's structure or ground state is in some doubt; see the notes after the results.", "values": {"mean_charges_e": {"Mn": 1.61, "O": -1.36, "F": -0.85}, "mean_basin_volumes_Å3": {"Mn": 10.2, "O": 11.2, "F": 12.7}}, "structure": {"cell": {"a": 7.32, "c": 5.52}, "sites": [["Mn", "2b", "1/3", "2/3", 0], ["Mn", "6c", 0.1842, 0.8158, 0.4785], ["O", "2b", "1/3", "2/3", 0.3526], ["F", "6c", 0.1295, 0.8705, 0.0861], ["F", "6c", 0.4591, 0.5409, 0.7552]], "relaxed_in": "r²SCAN+U (U = 1.7 eV on Mn)", "starting_structure": "a calculated one from the Alexandria database"}, "ground_state": {"method": "r²SCAN+U", "program": "our DFT code", "energy_above_hull_meV_per_atom": 53, "magnetic_order": "antiferromagnetic"}, "notes_on_the_results": {"notes": ["The remaining notes are on the crystal's structure and ground state.", "Another structure of this formula, one from the Materials Project in space group P4_2/nmc, lies 49 meV per atom below the crystal.", "In its magnetic order, a distortion strains the crystal by up to 0.3% and shifts atoms by up to 0.01 Å, which is averaged out in the structure that is given."]}, "run_times": {"this_property": ["Our DFT code, r²SCAN+U single point with Bader charges (22 atoms, 175 k-points, spin-polarised): 1.7 min on 16 vCPUs (Intel Xeon)."]}}